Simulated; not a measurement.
{"formula": "AlO(OH)", "space_group": "Pnma", "property": "relaxed structure and ground state", "method": {"name": "vdW-DF3-opt2", "program": "VASP 6.6.1", "in_general": "The crystal is relaxed with density functional theory in VASP, a plane-wave PAW code, using vdW-DF3-opt2, a nonlocal van der Waals functional, with spin. DFT starts from a learned potential's guess (PET-MAD or PET-OMat) where that lies near the starting structure, and from the starting structure too where the guess goes far. A few collinear magnetic orders are tried wherever a moment survives, and the relaxation keeps the starting symmetry unless such an order lowers it. All this is at 0 K, for perfectly ordered crystals, without zero-point energy, spin–orbit coupling or a Hubbard U. VASP gives the energies, forces and stresses, and our own optimiser moves the atoms and the cell, with the stress corrected for the finite cutoff."}, "values": {"volume_Å3_per_atom": 7.42, "density_g_per_cm3": 3.36, "formation_energy_eV_per_atom": -2.475, "band_gap_eV": 5.78, "least_direct_gap_eV": 5.78, "magnetic_order": "none"}, "structure": {"cell": {"a": 9.454, "b": 2.856, "c": 4.395}, "sites": [["Al", "4c", 0.1431, 0.25, 0.0485], ["O", "4c", 0.3028, 0.25, 0.7957], ["O", "4c", 0.4454, 0.25, 0.3029], ["H", "4c", 0.4086, 0.25, 0.0853]], "relaxed_in": "vdW-DF3-opt2", "starting_structure": "a measured one from the Crystallography Open Database", "before_relaxation": {"space_group": "Pnma", "cell": {"a": 9.425, "b": 2.845, "c": 4.401}, "sites": [["Al", "4c", 0.1446, 0.25, 0.0448], ["O", "4c", 0.3012, 0.25, 0.7877], ["O", "4c", 0.4465, 0.25, 0.303], ["H", "4c", 0.4124, 0.25, 0.0905]]}}, "measured": ["Measured at an unlisted temperature: a = 9.425 Å, b = 2.845 Å and c = 4.401 Å (Hill, Physics and Chemistry of Minerals, 1979; COD 9005758). The relaxed volume is 0.6% larger. In the measured cell, the relaxed fractional coordinates put every atom within 0.05 Å of its measured place."], "notes_on_the_results": {"notes": ["Relaxed AlO(OH): space group Pnma, 16 atoms in the primitive cell, 7.42 Å³ per atom, 3.36 g/cm³", "Neighbours: Al has 6 O (3 at 1.87 and 3 at 1.98 Å) [AlO₆ octahedron, angles 77 to 100°]. O1 has 1 H at 1.62 Å on another atom and 3 Al at 1.87 Å. O2 has 1 H at 1.02 Å and 3 Al at 1.98 Å. H has 1 O at 1.02 Å, and faces 1 O at 1.62 Å (O–H···O 162°). The shortest Al–Al distance is 2.86 Å.", "Formation energy: −2.475 eV per atom, from fcc Al (space group Fm-3m), O₂ molecules and H₂ molecules.", "Magnetism: no moments survive from a start with parallel spins.", "Band gap (vdW-DF3-opt2): 5.78 eV, direct, at Γ."]}, "run_times": {"this_calculation": ["VASP, vdW-DF3-opt2 single point, 2 runs (16 atoms): 36 s (40 k-points, spin-polarised, light settings) and 38 s (160 k-points) on 32 vCPUs (Intel Xeon).", "The learned potential PET-OMat, finite-difference Hessian to precondition DFT's relaxation (16 atoms): 10 s on 4 vCPUs (AMD EPYC).", "VASP, vdW-DF3-opt2 relaxation (16 atoms, 40 k-points, 4 steps): 56 s on 32 vCPUs (AMD EPYC).", "VASP, vdW-DF3-opt2 single point with band energies (16 atoms, 80 k-points, bands at 129 k-points): 91 s on 32 vCPUs (AMD EPYC).", "Together these used 2.0 vCPU-hours."]}}